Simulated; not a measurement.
{"formula": "Gd2Zr2O7", "space_group": "C2/m", "property": "relaxed structure and formation energy", "method": {"name": "r²SCAN", "program": "dft", "known_error": "On oxides and halides in our tests, it missed measured formation enthalpies by 0.07 eV per atom and volumes by 1% on average. Its competing phases and elements may have used any of our builds. Put on one zero, their energies agreed within 0.13 meV per atom in nine of ten, but about one magnetic run in fifty ended in another state."}, "notes": ["A learned potential took the relaxation's first steps, and DFT finished it. No distortion of lower symmetry was looked for, except any that an order of spins or orbitals brings, so the crystal may be unstable against one.", "The hull is built from a list of measured and predicted phases of these elements, in the same method. Most of those were relaxed by a learned potential and then loosely by DFT, which in a few left the potential's cell as it was.", "In our tests the cohesive energies of 22 transition metals missed by 0.4 eV per atom on average, and a compound carries its elements' errors in proportion.", "A label such as O1 counts that element's sites, in the structure's order.", "The formation energy is relative to ferromagnetic hcp Gd, ω-Zr (lower in r²SCAN than its usual form) and O₂ molecules.", "The gap in r²SCAN is typically 20 to 30% too narrow, by our tests.", "r²SCAN can choose the wrong magnetic order, or give one to a crystal that really has none."], "values": {"formation_energy_eV_per_atom": -3.647, "energy_above_hull_meV_per_atom": 117, "cohesive_energy_eV_per_atom": 7.22, "band_gap_eV": 4.65, "gap_is_direct": false, "least_direct_gap_eV": 4.78, "density_g_per_cm3": 5.48, "volume_Å3_per_atom": 16.79, "magnetic_order": "antiferromagnetic", "kind_of_order_is_decided_in_this_method": true, "net_moment_μB_per_formula_unit": 0.0, "dimensions_of_bonding": 3, "is_polar": false, "nearest_neighbours_Å": {"Zr–O": 1.97, "Gd–O": 2.24}, "neighbours": {"Gd": "6 O (2 at 2.24, 2 at 2.36 and 2 at 2.37 Å)", "Zr": "5 O (4 at 1.97 to 2.05 and 1 at 2.35 Å) [ZrO₅ trigonal bipyramid]", "O1": "2 Zr at 1.97 Å (180° apart)", "O2": "2 Zr at 2.05 and 2.35 Å and 2 Gd at 2.37 Å", "O3": "1 Zr at 1.98 Å and 2 Gd at 2.24 and 2.36 Å"}, "shortest_distances_of_other_pairs_Å": {"Zr–Zr": 3.4, "Gd–Zr": 3.56, "Gd–Gd": 3.67}, "lowest_mixture_of_other_formulas": [{"formula": "Gd4Zr3O12", "space_group": "P-1", "share_of_atoms": 0.864, "formation_energy_eV_per_atom": -3.768, "structure_is_by_analogy": true}, {"formula": "ZrO2", "space_group": "P2_1/c", "share_of_atoms": 0.136, "formation_energy_eV_per_atom": -3.742, "structure_is_from": "the Materials Project"}], "energy_above_that_mixture_meV_per_atom": 117}, "structure": {"cell": {"a": 7.002, "b": 9.578, "c": 5.59, "beta": 99.97}, "sites": [["Gd", "4g", 0, 0.3083, 0], ["Zr", "4i", 0.256, 0, 0.4012], ["O", "2c", 0, 0, 0.5], ["O", "4i", 0.4423, 0, 0.7279], ["O", "8j", 0.2327, 0.1719, 0.2023]], "relaxed_in": "r²SCAN", "before_relaxation": {"source": "a calculated one from the Alexandria database", "space_group": "C2/m", "cell": {"a": 7.036, "b": 9.727, "c": 5.652, "beta": 100.43}, "sites": [["Gd", "4g", 0, 0.3098, 0], ["Zr", "4i", 0.2555, 0, 0.3977], ["O", "2c", 0, 0, 0.5], ["O", "4i", 0.4415, 0, 0.7281], ["O", "8j", 0.2313, 0.1715, 0.1986]]}}, "notes_on_the_results": {"notes": ["Through its 6 O, Gd shares edges with 3 Gd and 2 Zr, and corners with 4 Zr. Through its 5 O, Zr shares edges with 2 Gd and 1 Zr, and corners with 4 Gd and 1 Zr (Zr–O–Zr 180°).", "Another structure of this formula, one from the Materials Project in space group Fd-3m, lies 99 meV per atom below the crystal. That structure has a formation energy of −3.746 eV per atom and 13.4 Å³ per atom, and is listed with 22 atoms in its primitive cell. On its own mesh of k-points, that structure's gap is 3.6 eV in r²SCAN (a full calculation may find another magnetic order, and a gap that differs by about 1 eV).", "The band gap is indirect, from the zone-boundary point k = (0, 1, 0.5) to Γ. The least direct gap lies at Γ. Here k is in the reciprocal axes of the conventional cell."]}, "run_times": {"relaxation_and_ground_state": ["The learned potential PET-OMat, first guess at the structure, which DFT may not use (11 atoms): 12 s on 4 vCPUs (AMD EPYC).", "r²SCAN single point, 11 runs (spin-polarised): from 11 s (11 atoms, 48 k-points, light settings) to 27 s (22 atoms, 24 k-points, light settings) on 4 vCPUs (AMD EPYC), summing to 3.2 min.", "r²SCAN single point, 6 runs (spin-polarised): from 10 s (22 atoms, 24 k-points, light settings) to 22 s (11 atoms, 240 k-points) on 16 vCPUs (AMD EPYC), summing to 87 s.", "r²SCAN relaxation (11 atoms, 48 k-points, spin-polarised, 6 steps): 9 s on 16 vCPUs (AMD EPYC).", "r²SCAN single point with band energies, 2 runs (11 atoms, 240 k-points, spin-polarised): 21 s (bands at 10 k-points) and 38 s (bands at 89 k-points) on 16 vCPUs (AMD EPYC).", "Together these used 55 vCPU-minutes."]}}